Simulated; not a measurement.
{"formula": "Mn5CrO12", "space_group": "C2/m", "property": "band gap and magnetic moments under pressure", "method": {"name": "r²SCAN+U+rVV10 (U = 1.7 eV on Mn and 1 eV on Cr), from cells of slightly less and more volume with the shape and atoms relaxed, at 0 K", "program": "dft", "known_error": "In our tests of r²SCAN on nine mostly stiff crystals without moments, the gap's dE/d ln V was on average 1.0 eV from the measured one and its dE/dP 7 meV per GPa, though a soft crystal's error per GPa can be many times that, and those tests say nothing of a magnet's slopes."}, "notes": ["Its molecules, chains or layers are only weakly bound to one another, so the modulus, and any slope per GPa, is rough.", "The remaining notes are on the crystal's structure and ground state.", "In our tests on oxides, the gap in r²SCAN with a U missed measured ones by 0.5 eV on average, and was about as often too wide as too narrow.", "r²SCAN+U+rVV10 can choose the wrong magnetic order, or give one to a crystal that really has none."], "caution": "Some of these results are doubtful; see the notes after them.", "structure": {"cell": {"a": 4.967, "b": 8.604, "c": 8.951, "beta": 100.66}, "sites": [["Mn", "2a", 0, 0, 0], ["Mn", "4g", 0, 0.3333, 0], ["Mn", "4h", 0, 0.1667, 0.5], ["Cr", "2d", 0, 0.5, 0.5], ["O", "4i", 0.1293, 0, 0.3927], ["O", "4i", 0.2977, 0, 0.8927], ["O", "8j", 0.2025, 0.1666, 0.1073], ["O", "8j", 0.1317, 0.3325, 0.3927]], "relaxed_in": "r²SCAN+U+rVV10 (U = 1.7 eV on Mn and 1 eV on Cr)", "starting_structure": "a calculated one from the Alexandria database"}, "values": {"gap_slope_with_pressure_meV_per_GPa": -9.3, "gap_slope_with_log_volume_eV": 0.42, "least_direct_gap_slope_with_log_volume_eV": null, "log_moment_slope_with_log_volume": 0.09, "hydrostatic_bulk_modulus_GPa": 45.4}, "ground_state": {"method": "r²SCAN+U+rVV10", "program": "dft", "energy_above_hull_meV_per_atom": 104, "band_gap_eV": 0.67, "magnetic_order": "ferromagnetic"}, "notes_on_the_results": {"notes": ["With 2% less and more volume (steps of 0.02 in ln V), and the shape and atoms relaxed, in the same magnetic order, the pressure changes by +1.03 and −0.78 GPa, which is a bulk modulus of 45.4 GPa. Each 1% of volume changes a by 0.06%, b by 0.06% and c by 0.86%, and the angles too.", "The r²SCAN+U+rVV10 gap changes by −9 meV when squeezed and by +7 meV when stretched, so dE/d ln V is 0.42 eV and dE/dP is −9.3 meV per GPa.", "The least direct gap is given no slope, since the cell folds the bands of a smaller one.", "The integral of the spin density's size, which is 1.04 μB per atom, changes by −0.18% when squeezed and by +0.18% when stretched, so d ln m/d ln V is 0.09. The net moment doesn't change.", "A slope of under 1 eV in the volume is within the method's error, so even its sign is unsure."]}, "run_times": {"this_property": ["r²SCAN+U+rVV10 relaxation in a fixed cell, 7 runs (18 atoms, 245 k-points, spin-polarised): from 18 s (1 step) to 2.5 min (5 steps) on 16 vCPUs (AMD EPYC), summing to 9.1 min.", "r²SCAN+U+rVV10 single point with band energies, 3 runs (18 atoms, 245 k-points, spin-polarised): from 20 s (bands at 71 k-points) to 56 s (bands at 59 k-points) on 16 vCPUs (AMD EPYC), summing to 96 s.", "Together these used 2.8 vCPU-hours."]}}